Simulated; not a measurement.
{"formula": "HfCuB", "space_group": "Cmcm", "property": "orbital make-up of the electronic states", "method": {"name": "r²SCAN, with Löwdin's projections of the states", "program": "our DFT code", "known_error": "In our tests on 61 crystals, our DFT code and VASP agreed within 0.05 eV on a centre and 1 point on a share nine times in ten, but another choice of orbitals often changes a share by 10 to 60% of itself, and typically moves a centre by 0.1 eV, or by 0.3 for an early metal's d and 0.7 for a metal's p."}, "notes": ["Our DFT code projects the states on free atoms' orbitals, made orthogonal by Löwdin's method, and our own script averages over energy, so counts and shares are approximate.", "A shell's centre is the mean energy of the middle 80% of its filled states, over all its element's atoms, and its marks are the means around their 10% and 90% points. Its count includes its share of the bonds, so a formally empty shell has one too.", "Energies are from the Fermi level, and states are counted down to −12 eV, or −17 for Hf 5d and B 2p. A shell may have gaps between its marks, so its centre is a mean and needn't be a level. Weight in a distant band can pull a mark far out, and the centre too.", "Densities of states are of both spins, and are converged to about 5%, except beside narrow peaks and in dips. Those at the Fermi level are averaged over about 0.1 eV, so beside a steep edge they take in its tail.", "The rest of the states lies in shells that aren't named, such as most elements' outer s, or in no orbital, as between the atoms. Most metals' empty p shells aren't projected on, so their neighbours' counts and shares take in part of that weight.", "These states are calculated without spin–orbit coupling, which would split Hf 5d."], "values": {"filled_shells": {"Hf 5d": {"electrons_per_atom": 3.1, "centre_eV": -2.96, "lower_mark_eV": -7.2, "upper_mark_eV": -0.5}, "Cu 3d": {"electrons_per_atom": 9.7, "centre_eV": -3.4, "lower_mark_eV": -4.4, "upper_mark_eV": -2.4}, "B 2p": {"electrons_per_atom": 2.6, "centre_eV": -3.99, "lower_mark_eV": -8.2, "upper_mark_eV": -1.4}}, "states_at_the_fermi_level_per_eV_per_atom": 0.23, "mean_states_per_eV_per_atom_in_ranges_from_the_fermi_level": {"−1.5 to 0 eV": 0.38, "−0.3 to 0 eV": 0.3, "0 to 0.3 eV": 0.17, "0 to 1.5 eV": 0.22}, "shares_at_the_fermi_level_percent": {"Hf 5d": 66, "B 2p": 11, "Cu 3d": 9, "the rest": 14}, "states_at_the_fermi_level_per_eV_per_atom_of_its_element": {"Hf 5d": 0.46, "Cu 3d": 0.065, "B 2p": 0.075}}, "structure": {"cell": {"a": 3.441, "b": 13.787, "c": 3.13}, "sites": [["Hf", "4c", 0, 0.0962, 0.25], ["Cu", "4c", 0, 0.2927, 0.25], ["B", "4c", 0, 0.4676, 0.25]], "relaxed_in": "r²SCAN", "starting_structure": "a calculated one from the Alexandria database"}, "ground_state": {"method": "r²SCAN", "program": "our DFT code", "energy_above_hull_meV_per_atom": 22, "magnetic_order": "none"}, "notes_on_the_results": {"notes": ["Within 1.5 eV of the Fermi level the density of states, per eV and atom and averaged over about 0.1 eV, is highest (0.51) at the lower end of that range. Within 1.5 eV of the Fermi level it is lowest (0.13) at +0.40 eV."]}, "run_times": {"this_property": ["Our DFT code, r²SCAN single point with density of states (6 atoms, 11×11×11 k-mesh, 8,400-point k-mesh for the density of states): 27 s on 16 vCPUs (AMD EPYC)."]}}